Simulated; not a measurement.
{"formula": "SrCu2Se2", "space_group": "Pnma", "property": "electric field gradients and quadrupole couplings", "method": {"name": "r²SCAN", "program": "dft", "known_error": "In our tests on 74 crystals, 83 quadrupole couplings of various elements lay typically 10% from the measured ones, and within 25% four times in five, though small ones can be far off."}, "notes": ["The gradients are for atoms at rest. Vzz is the tensor's principal value of largest size. A coupling is the size of eQVzz/h, for the isotope's tabulated quadrupole moment Q (Stone, IAEA, INDC(NDS)-0833, 2021). A site's number counts its element's sites in the structure's order.", "The remaining notes are on the crystal's structure and ground state.", "r²SCAN puts Cu's and Ag's filled d levels too high, so such a compound's gap is typically 0.6 to 1.1 eV too narrow, and can close."], "caution": "Some of these results are doubtful; see the notes after them.", "structure": {"cell": {"a": 9.628, "b": 4.058, "c": 10.447}, "sites": [["Sr", "4c", 0.2481, 0.25, 0.187], ["Cu", "4c", 0.4329, 0.25, 0.4565], ["Cu", "4c", 0.4468, 0.25, 0.909], ["Se", "4c", 0.0206, 0.25, 0.8187], ["Se", "4c", 0.1754, 0.25, 0.472]], "relaxed_in": "r²SCAN", "starting_structure": "a calculated one from the Open Quantum Materials Database"}, "values": {"sites": {"Sr": {"Vzz_1e21_V_per_m2": -3.4, "asymmetry": 0.16, "isotope": "87Sr", "quadrupole_coupling_size_MHz": 25.0, "highest_NQR_line_MHz": 4.16}, "Cu1": {"Vzz_1e21_V_per_m2": 0.51, "asymmetry": 0.27, "Vzz_axis": "at 82° to its shortest bond (to Se)", "isotope": "63Cu", "quadrupole_coupling_size_MHz": 2.73, "highest_NQR_line_MHz": 1.38}, "Cu2": {"Vzz_1e21_V_per_m2": 1.58, "asymmetry": 0.95, "Vzz_axis": "at 85° to its shortest bond (to Se)", "isotope": "63Cu", "quadrupole_coupling_size_MHz": 8.41, "highest_NQR_line_MHz": 4.8}, "Se1": {"Vzz_1e21_V_per_m2": 13.5, "asymmetry": 1.0}, "Se2": {"Vzz_1e21_V_per_m2": -9.96, "asymmetry": 0.89}}}, "ground_state": {"method": "r²SCAN", "program": "dft", "energy_above_hull_meV_per_atom": 35, "magnetic_order": "none"}, "notes_on_the_results": {"notes": ["By Löwdin's projections, Cu1's d orbitals hold 9.83 electrons, and dxy + dx²−y² − (dxz + dyz)/2 − dz² is +0.02, with z along the axis of Vzz; Cu2's d orbitals hold 9.84 electrons, and dxy + dx²−y² − (dxz + dyz)/2 − dz² is 0.00, with z along the axis of Vzz. These counts move charge from anions to cations, so they compare only between sites with like neighbours, and to about 0.03 electron. A positive imbalance makes Vzz more positive, but uneven p orbitals, which aren't counted, often outweigh it.", "Where the asymmetry is near 1, Vzz's sign and axis say little.", "The remaining notes are on the crystal's structure and ground state.", "Learned potentials relaxed some other structures of this formula and put them higher, and DFT didn't calculate them, so one may still be lower."]}, "run_times": {"this_property": ["r²SCAN single point with electric field gradients (20 atoms, 96 k-points): 39 s on 4 vCPUs (AMD EPYC).", "r²SCAN single point (20 atoms, 96 k-points): 66 s on 4 vCPUs (AMD EPYC).", "Together these used 7.0 vCPU-minutes."]}}